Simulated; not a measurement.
{"formula": "Cs3Sb2(NO3)3F6", "space_group": "C2/c", "property": "Mössbauer parameters", "of": {"nucleus": "121Sb"}, "method": {"name": "r²SCAN", "program": "dft", "known_error": "In our tests its isomer shifts missed 16 measured ones by 0.5 mm/s on average, and its quadrupole couplings missed 83 measured ones of various elements, three of them Sb's, by 10% in the median."}, "notes": ["The parameters are for atoms at rest. Velocities are for the γ ray of 37.13 keV. The coupling is eQVzz, for the ground level's tabulated quadrupole moment Q of −543 mb (Stone, IAEA, INDC(NDS)-0833, 2021).", "The isomer shift is against InSb, from the density at the nucleus by a straight line that is fitted to the measured shifts of 16 sites. In our tests that line put InSb itself at +0.47 mm/s, and not at zero. How well it ranks similar crystals hasn't been tested.", "Spin–orbit coupling is left out, which can move the gradients at and beside Sb. In our tests it moved some heavy elements' by next to nothing, and Bi's in Bi₂Se₃ by over half.", "The remaining notes are on the crystal's structure and ground state.", "The gap in r²SCAN is typically 20 to 30% too narrow, by our tests."], "values": {"sites": {"Sb": {"isomer_shift_mm_per_s": -6.31, "quadrupole_coupling_mm_per_s": 15.27, "Vzz_1e21_V_per_m2": -34.8, "asymmetry": 0.04, "Vzz_axis": "at 51° to its shortest bond (to F)"}}}, "structure": {"cell": {"a": 22.103, "b": 7.617, "c": 9.897, "beta": 90.56}, "sites": [["Cs", "4a", 0, 0, 0], ["Cs", "8f", 0.1868, 0.1312, 0.3442], ["Sb", "8f", 0.1145, 0.3529, 0.7201], ["N", "4e", 0, 0.3868, 0.25], ["N", "8f", 0.1872, 0.3676, 0.9941], ["O", "4e", 0, 0.5556, 0.25], ["O", "8f", 0.0439, 0.3082, 0.2016], ["O", "8f", 0.1525, 0.2444, 0.9575], ["O", "8f", 0.1928, 0.4031, 0.1173], ["O", "8f", 0.2149, 0.4545, 0.9079], ["F", "8f", 0.073, 0.1281, 0.7496], ["F", "8f", 0.0892, 0.3351, 0.5296], ["F", "8f", 0.1833, 0.2078, 0.6625]], "relaxed_in": "r²SCAN", "starting_structure": "a measured one from the Crystallography Open Database"}, "ground_state": {"method": "r²SCAN", "program": "dft", "energy_above_hull_meV_per_atom": 87, "magnetic_order": "none"}, "notes_on_the_results": {"notes": ["By Löwdin's projections, Sb's valence shell holds 1.75 s and 1.54 p electrons, of which the p orbital along the axis of Vzz holds 0.67 electrons, and the two across it 0.44 each on average. These counts move charge from anions to cations, so they compare only between sites with like neighbours, and to about 0.03 electron. In our tests such counts followed large changes of a gradient, but not always those of about 10%. In a few test crystals an s electron was worth about −19 mm/s of shift, and a p electron +1."]}, "run_times": {"this_property": ["r²SCAN single point with electric field gradients (46 atoms, 50 k-points): 26 s on 16 vCPUs (AMD EPYC).", "r²SCAN single point (46 atoms, 50 k-points): 42 s on 16 vCPUs (AMD EPYC).", "Together these used 18 vCPU-minutes."]}}